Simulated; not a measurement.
{"formula": "Y3MoO6", "space_group": "R-3", "property": "a calculation that gave no result", "of": {"calculation": "the vibrations' shifts with pressure"}, "method": {"name": "the vibrations' shifts with pressure, for the crystal as relaxed in r²SCAN+U (U = 2.7 eV on Mo)", "program": "dft"}, "notes": ["The remaining notes are on the crystal's structure and ground state.", "The gap in r²SCAN+U may be too narrow, but a U on Mo or W can also open a gap in a crystal that is really a metal.", "r²SCAN+U can choose the wrong magnetic order, or give one to a crystal that really has none."], "structure": {"cell": {"a": 9.478, "c": 10.968}, "sites": [["Y", "18f", 0.041, 0.2665, 0.2057], ["Mo", "3a", 0, 0, 0], ["Mo", "3b", 0, 0, 0.5], ["O", "18f", 0.0266, 0.2121, 0.4039], ["O", "18f", 0.0279, 0.1859, 0.8767]], "relaxed_in": "r²SCAN+U (U = 2.7 eV on Mo)", "starting_structure": "a calculated one from the Alexandria database"}, "ground_state": {"method": "r²SCAN+U", "program": "dft", "energy_above_hull_meV_per_atom": 0, "magnetic_order": "antiferromagnetic"}, "notes_on_the_results": {"notes": ["It was stopped before it finished."]}, "run_times": {"this_calculation": ["r²SCAN+U relaxation in a fixed cell, 9 runs (40 atoms, 4×4×4 k-mesh, spin-polarised): from 2.2 min (3 steps) to 4.4 min (4 steps) on 16 vCPUs (AMD EPYC), summing to 31 min.", "r²SCAN+U finite-difference Γ-point phonons with their ground state (40 atoms, 3×3×3 k-mesh, spin-polarised): 1.8 h on 16 vCPUs (AMD EPYC).", "r²SCAN+U finite-difference Γ-point phonons with their ground state, unfinished (40 atoms, 3×3×3 k-mesh, spin-polarised): 5.0 h on 16 vCPUs (AMD EPYC).", "Together these used 116 vCPU-hours."]}}